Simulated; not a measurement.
{"series": "Exchange of I in NiI2 with a co-reactant, in the gas", "what_changes": "the co-reactant", "about": "These values are gathered from the members' own records, and the series may have further members that aren't given here. A pair of members is compared in the methods that have both. The methods disagree on it if two put it in opposite orders, each by more than any stated margin, and it's otherwise too close to tell if one is within that margin. Signs are counted likewise. A percentage is null where the mean size is within the margin. Agreement between methods doesn't show that they're right.", "quantities": [{"quantity": "the reaction's enthalpy at 298 K, in kJ/mol", "methods_and_checks": ["Single points, in Gaussian bases, on PBE0-D3(BJ) structures, with shared vibrational and spin–orbit terms. CCSD(T) is in a triple-zeta basis, with MP2's correction to quadruple zeta. A member may never have been made. The check that follows covers only the members that are marked as within it. On 30 measured exchange enthalpies (nearly all the mean, per ligand, of replacing all of a centre's halides, methyls or hydrides with HF or water), ωB97M-V is off by a mean of 5 kJ/mol (11%), and passes the marks that were set beforehand."], "members": [{"member": "H2, which leaves H on the centre and gives H–I", "note": "The DFT code warned of NiI2 in CCSD(T) (reference not lowest), so that method's value is less sure. CCSD(T) is unsure for NiHI, whose T1 diagnostic is 0.044. The DFT code warned of NiHI in CCSD(T) (reference not lowest), so that method's value is less sure. Its own record has more doubts.", "ωB97M-V": 147.5, "PBE0-D3(BJ)": 156.3, "r²SCAN-D4": 170.7, "ωB97M(2)": 165.7, "CCSD(T)": 157.9}, {"member": "SiH4, which leaves H on the centre and gives SiH3–I", "note": "The DFT code warned of NiI2 in CCSD(T) (reference not lowest), so that method's value is less sure. CCSD(T) is unsure for NiHI, whose T1 diagnostic is 0.044. The DFT code warned of NiHI in CCSD(T) (reference not lowest), so that method's value is less sure. Its own record has more doubts.", "ωB97M-V": 86.6, "PBE0-D3(BJ)": 91.6, "r²SCAN-D4": 104.5, "ωB97M(2)": 103.6, "CCSD(T)": 96.5}, {"member": "NH3, which leaves NH2 on the centre and gives H–I", "note": "The DFT code warned of NiI2 in CCSD(T) (reference not lowest), so that method's value is less sure. The DFT code warned of NiI(NH2) in CCSD(T) (large singles), so that method's value is less sure.", "ωB97M-V": 100.2, "PBE0-D3(BJ)": 106.5, "r²SCAN-D4": 111.9, "ωB97M(2)": 105.1, "CCSD(T)": 100.3}], "agreement": {"margin": 4.0, "all methods": {"on_each_member's_sign": {"agree": 3, "disagree": 0}, "on_each_pair's_order": {"agree": 2, "disagree": 0, "too_close_to_tell": 1}}, "PBE0-D3(BJ) against ωB97M-V": {"on_each_member's_sign": {"agree": 3, "disagree": 0}, "on_each_pair's_order": {"agree": 3, "disagree": 0}, "mean_difference": 6.7, "mean_absolute_difference_as_percent_of_the_mean_size": 6.0, "mean_absolute_difference_in_changes_between_members_as_percent_of_their_mean_size": 6.2}, "r²SCAN-D4 against ωB97M-V": {"on_each_member's_sign": {"agree": 3, "disagree": 0}, "on_each_pair's_order": {"agree": 3, "disagree": 0}, "mean_difference": 17.6, "mean_absolute_difference_as_percent_of_the_mean_size": 15.8, "mean_absolute_difference_in_changes_between_members_as_percent_of_their_mean_size": 18.9}, "ωB97M(2) against ωB97M-V": {"on_each_member's_sign": {"agree": 3, "disagree": 0}, "on_each_pair's_order": {"agree": 2, "disagree": 0, "too_close_to_tell": 1}, "mean_difference": 13.4, "mean_absolute_difference_as_percent_of_the_mean_size": 12.0, "mean_absolute_difference_in_changes_between_members_as_percent_of_their_mean_size": 21.8}, "CCSD(T) against ωB97M-V": {"on_each_member's_sign": {"agree": 3, "disagree": 0}, "on_each_pair's_order": {"agree": 2, "disagree": 0, "too_close_to_tell": 1}, "mean_difference": 6.8, "mean_absolute_difference_as_percent_of_the_mean_size": 6.1, "mean_absolute_difference_in_changes_between_members_as_percent_of_their_mean_size": 16.9}}}, {"quantity": "the saddle point's enthalpy over the separate reactants at 298 K, in kJ/mol", "methods_and_checks": ["Single points, in Gaussian bases, on PBE0-D3(BJ) structures, with shared vibrational and spin–orbit terms. CCSD(T) is in a triple-zeta basis, with MP2's correction to quadruple zeta. A member may never have been made. The check that follows covers only the members that are marked as within it. A check on 9 measured activation energies (of β-hydride elimination from alkyls of B, Al and Ga, and of the decay of SiH4, Si2H6 and GeH4) missed its marks, as only 5 gave a saddle in PBE0. With ωB97M-V added for such saddles, 9 of the same cases give one, and ωB97M-V is off by a mean of 10 kJ/mol (6.3%), and most on Si2H6, whose saddle lies under its products. Its changes between like molecules are 83% off, and too few are clear for a verdict. Any complex of the two reactants isn't calculated here. Where a Lewis acid meets a base such as NH3 or H2O, the barrier from their complex can be higher by 100 kJ/mol or more."], "members": [{"member": "H2, which leaves H on the centre and gives H–I", "note": "In enthalpy the saddle lies below the separate products, so parting those takes more than this barrier. Oxidative addition followed by reductive elimination, a common path on a centre with d electrons to spare, wasn't searched. The DFT code warned of NiI2 in CCSD(T) (reference not lowest), so that method's value is less sure. CCSD(T) is unsure for the saddle, whose T1 diagnostic is 0.045. Its own record has more doubts.", "ωB97M-V": 124.0, "PBE0-D3(BJ)": 124.8, "r²SCAN-D4": 134.6, "ωB97M(2)": 134.8, "CCSD(T)": 131.0}, {"member": "SiH4, which leaves H on the centre and gives SiH3–I", "note": "In enthalpy the saddle lies below the separate products, so parting those takes more than this barrier. Oxidative addition followed by reductive elimination, a common path on a centre with d electrons to spare, wasn't searched. The DFT code warned of NiI2 in CCSD(T) (reference not lowest), so that method's value is less sure. CCSD(T) is unsure for the saddle, whose T1 diagnostic is 0.084. Its own record has more doubts.", "ωB97M-V": 68.8, "PBE0-D3(BJ)": 56.2, "r²SCAN-D4": 61.2, "ωB97M(2)": 70.0, "CCSD(T)": 81.0}, {"member": "NH3, which leaves NH2 on the centre and gives H–I", "note": "In enthalpy the saddle lies below the separate products, so parting those takes more than this barrier. The DFT code warned of NiI2 in CCSD(T) (reference not lowest), so that method's value is less sure. Its own record has more doubts.", "ωB97M-V": 87.4, "PBE0-D3(BJ)": 84.6, "r²SCAN-D4": 84.4, "ωB97M(2)": 85.9, "CCSD(T)": 80.0}], "agreement": {"margin": 4.0, "all methods": {"on_each_member's_sign": {"agree": 3, "disagree": 0}, "on_each_pair's_order": {"agree": 2, "disagree": 0, "too_close_to_tell": 1}}, "PBE0-D3(BJ) against ωB97M-V": {"on_each_member's_sign": {"agree": 3, "disagree": 0}, "on_each_pair's_order": {"agree": 3, "disagree": 0}, "mean_difference": -4.87, "mean_absolute_difference_as_percent_of_the_mean_size": 5.8, "mean_absolute_difference_in_changes_between_members_as_percent_of_their_mean_size": 24.3}, "r²SCAN-D4 against ωB97M-V": {"on_each_member's_sign": {"agree": 3, "disagree": 0}, "on_each_pair's_order": {"agree": 3, "disagree": 0}, "mean_difference": 0.0, "mean_absolute_difference_as_percent_of_the_mean_size": 7.6, "mean_absolute_difference_in_changes_between_members_as_percent_of_their_mean_size": 33.0}, "ωB97M(2) against ωB97M-V": {"on_each_member's_sign": {"agree": 3, "disagree": 0}, "on_each_pair's_order": {"agree": 3, "disagree": 0}, "mean_difference": 3.5, "mean_absolute_difference_as_percent_of_the_mean_size": 4.8, "mean_absolute_difference_in_changes_between_members_as_percent_of_their_mean_size": 22.3}, "CCSD(T) against ωB97M-V": {"on_each_member's_sign": {"agree": 3, "disagree": 0}, "on_each_pair's_order": {"agree": 2, "disagree": 0, "too_close_to_tell": 1}, "mean_difference": 3.93, "mean_absolute_difference_as_percent_of_the_mean_size": 9.5, "mean_absolute_difference_in_changes_between_members_as_percent_of_their_mean_size": 35.5}}}]}